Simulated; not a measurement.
{"formula": "Sr2MnMoO6", "space_group": "P1", "property": "effective masses", "method": {"name": "r²SCAN+U without spin–orbit coupling or phonons, as the bare bands' conductivity masses, averaged over each edge's carriers at 300 K", "program": "The DFT code and BoltzTraP2 26.3.1", "known_error": "We have no test on magnets, whose masses depend strongly on the functional and the U."}, "notes": ["A carrier's mass is the harmonic mean over directions.", "The distance to the next band is the least at one k-point, among the states within 0.1 eV of the edge.", "The moments are held in their order, which a real crystal may have lost at 300 K. Another order, even of nearly the same energy, can halve or double a heavy mass.", "Values are capped at 50 mₑ. A heavier mass is only rough, and the interpolation's noise can make it far too light.", "These masses can depend strongly on the U, and with the same U two codes differed by a quarter in one of our tests. Real carriers in such a crystal may hop as small polarons, which are left out.", "The remaining notes are on the crystal's structure and ground state.", "The gap in r²SCAN+U may be too narrow, but a U on Mo or W can also open a gap in a crystal that is really a metal.", "r²SCAN+U can choose the wrong magnetic order, or give one to a crystal that really has none."], "caution": "The crystal's structure or ground state is in some doubt; see the notes after the results.", "structure": {"cell": {"a": 5.591, "b": 5.678, "c": 9.78, "alpha": 73.02, "beta": 72.82, "gamma": 59.67}, "sites": [["Sr", "1a", 0, 0, 0], ["Sr", "1a", 0.2309, 0.2261, 0.2698], ["Sr", "1a", 0.4816, 0.4804, 0.5346], ["Sr", "1a", 0.7431, 0.7534, 0.7556], ["Mn", "1a", 0.1147, 0.1161, 0.6403], ["Mn", "1a", 0.6153, 0.6168, 0.1389], ["Mo", "1a", 0.3666, 0.3753, 0.8978], ["Mo", "1a", 0.8581, 0.8536, 0.3837], ["O", "1a", 0.0199, 0.5354, 0.0318], ["O", "1a", 0.0144, 0.9531, 0.4912], ["O", "1a", 0.1932, 0.6937, 0.2559], ["O", "1a", 0.2125, 0.2923, 0.7808], ["O", "1a", 0.2674, 0.757, 0.7556], ["O", "1a", 0.4556, 0.0231, 0.0291], ["O", "1a", 0.4895, 0.0271, 0.5205], ["O", "1a", 0.5613, 0.4808, 0.9765], ["O", "1a", 0.6654, 0.7341, 0.3092], ["O", "1a", 0.7513, 0.1901, 0.2542], ["O", "1a", 0.7509, 0.1988, 0.7541], ["O", "1a", 0.9653, 0.4912, 0.5216]], "relaxed_in": "r²SCAN+U (U = 1.7 eV on Mn and 2.7 eV on Mo)", "starting_structure": "a calculated one from the Materials Project"}, "values": {"electron_mass_mₑ": 2.1, "electron_masses_by_direction_mₑ": {"along [1−10]": 0.82, "at 2° from [11−1]": 5.4, "along [111]": "over 50"}, "electron_density_of_states_mass_mₑ": 3.7, "effective_density_of_conduction_states_at_300_K_per_cm3": 1.8e+20, "distance_to_the_next_conduction_band_of_its_spin_eV": 0.04, "hole_mass_mₑ": 2.5, "hole_masses_by_direction_mₑ": {"at 2° from [1−10]": 1.1, "at 3° from [11−1]": 3.4, "along [111]": "over 50"}, "hole_density_of_states_mass_mₑ": 4.1, "effective_density_of_valence_states_at_300_K_per_cm3": 2.1e+20, "distance_to_the_next_valence_band_of_its_spin_eV": 0.43}, "ground_state": {"method": "r²SCAN+U", "program": "dft", "energy_above_hull_meV_per_atom": 11, "magnetic_order": "antiferromagnetic"}, "notes_on_the_results": {"notes": ["Electrons: 0.82 mₑ along [1−10], 5.39 at 2° from [11−1] and 240 along [111], with a harmonic mean of 2.12. Their density-of-states mass, with all bands and valleys, is 3.71 mₑ. At the edge's own wavevector, the next band of its spin lies 0.12 eV higher. Among the states within 0.1 eV of the edge, that vertical distance falls to about 0.04 eV.", "Holes: 1.09 mₑ at 2° from [1−10], 3.44 at 3° from [11−1] and 570 along [111], with a harmonic mean of 2.48. Their density-of-states mass, with all bands and valleys, is 4.07 mₑ. At the edge's own wavevector, the next band of its spin lies 0.56 eV lower. Among the states within 0.1 eV of the edge, that vertical distance falls to about 0.43 eV.", "The magnetic cell is twice as large as the crystal's primitive cell. That folds the bands, so the next band can be the same one, brought from another wavevector.", "The remaining notes are on the crystal's structure and ground state.", "Started from a learned potential's guess instead, DFT relaxes the crystal into another form, with space group C2/m and 12.83 Å³ per atom, which is 8 meV per atom lower.", "The crystal lies 11 meV per atom above another structure of this formula, a measured one (COD 1532956) in space group P2_1/c."]}, "run_times": {"this_property": ["r²SCAN+U single point with band energies, 6 runs (40 atoms, 84 k-points, spin-polarised): from 75 s (bands at 1 k-point) to 8.8 min (bands at 320 k-points) on 16 vCPUs (AMD EPYC), summing to 32 min.", "BoltzTraP2, band interpolation and Boltzmann transport (40 atoms, 14 bands, 586 irreducible k-points): 9 s on 4 vCPUs (AMD EPYC).", "Together these used 8.6 vCPU-hours."]}}